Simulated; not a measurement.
{"property": "adsorption energy", "adsorbate": "Ta(NMe2)5", "adsorbate_name": "pentakis(dimethylamido)tantalum", "adsorbate_formula": "C10H30N5Ta", "surface": "bare Ta(110)", "series": ["Adsorption of Ta(NMe2)5 on the close-packed faces of bare metals, changing the metal"], "definition": "The energy of the slab with one adsorbate, less those of the relaxed clean slab and the free adsorbate, so that a negative one means binding. It has no zero-point, thermal or spin–orbit term.", "method": "Plane-wave PAW DFT, with a dipole correction and Gaussian smearing of 0.2 eV, extrapolated to none. r²SCAN+rVV10 relaxed the slabs at a cutoff of 570 eV with a shifted 3×3 mesh. rev-vdW-DF2 and vdW-DF2 each relaxed the lowest structure and its references again, with no search of its own (so a looser form may be lower in it) and with the slab scaled to its own lattice, at 510 eV (570 for vdW-DF2). The free adsorbate is in a box, at Γ with 0.01 eV of smearing, relaxed from a conformer that the learned potential OrbMol chose. The DFT code's cutoffs are the middle of a smooth edge, and its single points have its search for lower electronic states. The slab's runs have no spin.", "slab": "The slab was cut from the bulk crystal, with 4 atomic layers. The lowest 2 are held at the bulk's places. Its cell has 64 Ta, and one adsorbate on one side, which is 0.81 per nm².", "search": "The learned potential PET-MAD with D3 and another learned potential proposed poses from 240 starts and 48 further moves. DFT took a few steps in 13 trials, and went on to relax 5. The search was for the whole molecule, and didn't look for its reactions, whose products may lie much lower. One of DFT's starts was a structure from a separate study on the same slab. Whichever whole structure was lowest was relaxed further, with a tolerance of 0.005 eV/Å. Starts were put in contact, so a barrier may lie between the gas and a structure here.", "known_errors": "Against 16 measured energies of NH₃ and small organic molecules on Cu, Ag, Au and Pt, r²SCAN+rVV10 failed our check. It missed them by 0.22 eV on average (31% of their mean), always binding too strongly, and changes between like cases by 0.22 eV (42%). The other methods' errors in the energies were 11% in rev-vdW-DF2, 34% in vdW-DF2 and 55% in RPBE (4 cases). None of those adsorbates had Ta. Against the RPA on its own structures, on Cu, Ru, Mo and TiN, r²SCAN+rVV10 bound molecules more strongly by 0.42 eV on average (44%, in 38 cases), and atoms and radicals by 0.45 eV (12%, in 17). rev-vdW-DF2 did so by 21% and 13%. In 70 random cases, two searches that were at least as thorough as this one differed by over 0.05 eV in five (by up to 1.2 eV, or about 50%), and in a sixth only one of them found a minimum with the molecule whole. So a lower structure is missed in a few per cent or more. In 25 cases, 1.3 to 2 times the area moved the energy by 0.02 eV on average (1%), and 0.19 at most. On ten metallic faces two more held layers moved CO's and O's energies by 0.06 eV on average (2%), and by 0.13 at most.", "doubts": ["Some of these results are doubtful; see the notes after them."], "adsorption_energy_eV": {"r²SCAN+rVV10": -2.48, "rev-vdW-DF2": -1.84, "vdW-DF2": null}, "why_null": {"vdW-DF2": "It didn't keep this form in that functional. It is split into C8H24N4Ta (bonded to the surface's Ta) and C2H6N (bonded to the surface's Ta). Within the adsorbate 1 Ta–N bond opened."}, "agreement": "The 2 functionals agree on the sign. They span 0.64 eV, or 26% of r²SCAN+rVV10's value.", "lower_product_from_another_start": {"about": "So in r²SCAN+rVV10 the whole adsorbate is at best metastable. The barrier to this wasn't calculated and may be high, and other products may lie lower.", "binding": "It is split into C8H24N4Ta (bonded to the surface's Ta), C2H4N (bonded to the surface's Ta) and 2 × H (bonded to the surface's Ta). Within the adsorbate 1 Ta–N and 2 C–H bonds opened.", "energy_from_the_same_zero_eV": {"r²SCAN+rVV10": -6.43, "rev-vdW-DF2": -5.31, "vdW-DF2": -3.75}}, "in_r²SCAN+rVV10": {"geometry": {"about": "A bond here is a distance within 0.4 Å of the sum of two covalent radii, or 0.3 Å with H.", "binding": "3 of its N are each bonded to 1 Ta of the surface; 1 of its C is bonded to 1 Ta of the surface; 2 of its H are each bonded to 1 Ta of the surface.", "bonds_to_the_surface": {"adsorbate N (which had bonds to 2 C and 1 Ta) to surface Ta": {"ang": [2.21, 2.21, 2.22], "bond_index_ICOBI": [0.5, 0.5, 0.48]}, "adsorbate C (which had bonds to 3 H and 1 N) to surface Ta": {"ang": [2.64], "bond_index_ICOBI": [0.11]}, "adsorbate H (which had bonds to 1 C) to surface Ta": {"ang": [2.24, 2.28], "bond_index_ICOBI": [0.06, 0.05]}}, "height_of_its_lowest_N_over_the_outermost_Ta_ang": 2.32, "its_most_changed_bonds_free_and_adsorbed_ang": {"Ta–N": [[2.042, 2.577], [2.027, 2.221], [2.026, 2.202], [1.985, 2.039]], "C–N": [[1.444, 1.476], [1.444, 1.471], [1.448, 1.473], [1.448, 1.473]], "C–H": [[1.088, 1.12], [1.101, 1.122], [1.1, 1.118], [1.091, 1.079]]}, "largest_move_in_the_slab_but_for_H_ang": {"Ta": 0.3}, "shortest_distance_to_its_periodic_images_ang": 3.52}, "parts_of_the_energy_eV": {"straining_the_slab": 0.76, "straining_the_adsorbate": 4.26, "between_its_periodic_images_without_the_slab": -0.04, "joining_the_two_in_those_shapes": -7.46}, "rVV10's_term_within_the_whole_eV": -1.46, "bader_charges_e": {"net_on_the_adsorbate's_atoms": -1.18, "at_its_closest_bonds_before_and_after": {"adsorbate N (which had bonds to 2 C and 1 Ta)": [-1.22, -1.27], "adsorbate C (which had bonds to 3 H and 1 N)": [0.4, 0.24], "adsorbate H (which had bonds to 1 C)": [0.0, -0.06], "surface Ta": [-0.13, 0.31]}}, "dipole_of_the_free_adsorbate_debye": 0.68, "work_function_clean_and_covered_eV": [4.98, 2.94], "d_band_centre_of_the_clean_site_from_the_fermi_level_eV": {"Ta": 1.24}, "other_relaxed_structures": [{"binding": "3 of its N are each bonded to 1 Ta of the surface; 3 of its H are each bonded to 1 Ta of the surface; 2 of its C are each bonded to 1 Ta of the surface.", "closest_bonds": ["adsorbate N (which had bonds to 2 C and 1 Ta) to surface Ta, 2.21 Å", "adsorbate N (which had bonds to 2 C and 1 Ta) to surface Ta, 2.26 Å"], "energy_from_the_same_zero_eV": -2.19}], "structure": {"about": "In Å, from the slab's nearest atom, with z along the outward normal.", "cell_ang": [[11.41, 0.0, 0.0], [-3.803, 10.757, 0.0], [0.0, 0.0, 31.0]], "adsorbate": ["Ta -1.29 -1.18 2.62", "C -0.14 1.61 2.84", "N 0.22 0.35 2.17", "C 1.63 0.14 2.56", "H 0.49 2.43 2.47", "H -1.17 1.88 2.66", "H 0.02 1.53 3.93", "H 2.04 -0.77 2.11", "H 1.74 0.07 3.65", "H 2.23 1.01 2.22", "C -4.45 -0.06 2.67", "N -3.21 0.44 2.06", "C -3.33 1.89 2.21", "H -4.59 0.34 3.68", "H -4.48 -1.13 2.72", "H -5.34 0.30 2.10", "H -2.57 2.46 1.62", "H -3.23 2.27 3.23", "H -4.36 2.22 1.90", "C 1.27 -2.98 3.14", "N 0.22 -2.11 3.63", "C 0.55 -1.82 5.02", "H 1.15 -3.23 2.08", "H 1.30 -3.93 3.70", "H 2.27 -2.52 3.25", "H 0.43 -2.71 5.65", "H -0.07 -1.02 5.43", "H 1.60 -1.51 5.11", "C -2.42 -2.14 5.33", "N -2.22 -1.02 4.42", "C -2.55 0.20 5.12", "H -2.01 -3.06 4.93", "H -3.49 -2.28 5.53", "H -1.94 -1.96 6.30", "H -1.87 0.35 5.98", "H -2.46 1.07 4.48", "H -3.57 0.17 5.54", "C -1.42 -4.39 2.53", "N -2.13 -3.17 2.09", "C -3.53 -3.42 2.43", "H -0.37 -4.37 2.26", "H -1.50 -4.55 3.61", "H -1.90 -5.28 2.05", "H -3.84 -4.43 2.11", "H -3.72 -3.36 3.51", "H -4.21 -2.69 1.96"], "nearest_atoms_of_the_slab": ["Ta 0.00 0.00 0.00", "Ta -2.79 -0.05 -0.06", "Ta -1.82 -2.63 -0.04", "Ta -3.77 2.80 -0.23", "Ta -4.74 -2.67 -0.34", "Ta -5.75 0.02 -0.28", "Ta 0.98 -2.66 -0.33", "Ta -0.87 -5.40 -0.27", "Ta -0.85 2.72 -0.37", "Ta -3.81 -5.41 -0.37", "Ta 2.91 0.01 -0.32", "Ta 1.96 2.76 -0.36", "Ta -6.60 2.71 -0.32", "Ta 1.96 -5.38 -0.32", "Ta 3.87 -2.69 -0.31", "Ta -6.63 -5.35 -0.31"]}}, "as_the_other_functionals_relaxed_it": {"rev-vdW-DF2": {"lattice_longer_by_percent": 0.2, "binding": "3 of its N are each bonded to 1 Ta of the surface; 1 of its C is bonded to 1 Ta of the surface; 1 of its H is bonded to 1 Ta of the surface.", "bond_from_its_N_to_Ta_ang": 2.22}}, "orbital_levels_from_the_vacuum_eV": {"about": "An empty level within 1.2 eV of the vacuum is left out.", "r²SCAN+rVV10": {"free_adsorbate": {"highest_filled": -4.47}}}, "notes_on_the_results": {"doubts": ["It counts as whole, but has 1 Ta–N bond stretched by over 18%, and so has gone part of the way to a reaction."]}, "runs_below": "They are those on the slab with its adsorbate, and any that ran out of memory. The references' had like inputs, and are left out with their warnings. The first steps were stopped after six on purpose, which the DFT code can call a failure.", "run_times": ["run in the DFT code that needed more memory, 19 runs: 96 to 841 s each on 8 vCPUs (AMD EPYC, AMD EPYC 9755, Intel Xeon).", "relaxations with a learned potential, and not DFT (110 atoms): 36 s on one shared H100.", "search for poses with the learned potential PET-MAD-S 1.6.0 and D3 (110 atoms): 1,368 s on 16 vCPUs (Intel Xeon).", "r²SCAN+rVV10 first steps from several poses in the DFT code, 4 runs (110 atoms): 2,033 to 3,474 s each on 16 vCPUs (Intel Xeon).", "r²SCAN+rVV10 relaxation, 6 runs (110 atoms): 878 to 4,361 s each on 16 vCPUs (AMD EPYC, AMD EPYC 9755, Intel Xeon).", "r²SCAN+rVV10 single point, 3 runs (110 atoms): 972 to 1,820 s each on 16 vCPUs (AMD EPYC 9755, Intel Xeon).", "rev-vdW-DF2 relaxation, 2 runs (110 atoms): 788 to 2,507 s each on 16 vCPUs (AMD EPYC, AMD EPYC 9755).", "rev-vdW-DF2 single point, 2 runs (110 atoms): 250 to 307 s each on 16 vCPUs (AMD EPYC 9755, Intel Xeon).", "vdW-DF2 relaxation, 2 runs (110 atoms): 1,968 to 4,260 s each on 16 vCPUs (AMD EPYC, AMD EPYC 9755).", "vdW-DF2 single point, 2 runs (110 atoms): 298 to 394 s each on 16 vCPUs (AMD EPYC 9755, Intel Xeon)."]}